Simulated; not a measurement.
{"formula": "Sr2GdMoO6", "space_group": "P2_1/c", "property": "Raman spectrum", "method": {"name": "harmonic modes at Γ, from force constants by displacements in r²SCAN+U", "program": "The DFT code, with our own scripts for the modes and their symmetries", "known_error": "In our tests on 11 magnets with a gap, ten of them with a U, half of 62 measured Raman lines were met within 1.2%, and nine in ten within 3.8%."}, "notes": ["Only a few kinds of bond are examined in naming a mode's motion, so it may also stretch others.", "The magnetic order has less symmetry than the atoms, and the modes are averaged over its domains, so any splitting that it causes is left out.", "Scattering by magnons is left out.", "The remaining notes are on the crystal's structure and ground state.", "The gap in r²SCAN+U may be too narrow, but a U on Mo or W can also open a gap in a crystal that is really a metal.", "r²SCAN+U can choose the wrong magnetic order, or give one to a crystal that really has none."], "values": {"lines_allowed_by_symmetry": 24, "strongest_line_cm-1": null, "strongest_line_percent_of_area": null, "strongest_line_efficiency_1e-9_per_cm_per_sr": null, "total_efficiency_1e-9_per_cm_per_sr": null, "lines": [{"frequency_cm-1": 93, "symmetry": "Ag", "kinetic_energy_and_motion": "Sr 73%, O 27%"}, {"frequency_cm-1": 117, "symmetry": "Bg", "kinetic_energy_and_motion": "Sr 95%"}, {"frequency_cm-1": 123, "symmetry": "Ag", "kinetic_energy_and_motion": "Sr 82%, O 18%"}, {"frequency_cm-1": 128, "symmetry": "Ag", "kinetic_energy_and_motion": "Sr 88%"}, {"frequency_cm-1": 137, "symmetry": "Bg", "kinetic_energy_and_motion": "Sr 71%, O 29%"}, {"frequency_cm-1": 143, "symmetry": "Bg", "kinetic_energy_and_motion": "Sr 91%"}, {"frequency_cm-1": 159, "symmetry": "Bg", "kinetic_energy_and_motion": "O 76%, Sr 24%; turns MoO₆ groups"}, {"frequency_cm-1": 163, "symmetry": "Bg", "kinetic_energy_and_motion": "O 96%; turns MoO₆ groups"}, {"frequency_cm-1": 183, "symmetry": "Ag", "kinetic_energy_and_motion": "O 54%, Sr 46%"}, {"frequency_cm-1": 207, "symmetry": "Ag", "kinetic_energy_and_motion": "O 92%; turns MoO₆ groups"}, {"frequency_cm-1": 266, "symmetry": "Bg", "kinetic_energy_and_motion": "O 89%; turns MoO₆ groups"}, {"frequency_cm-1": 266, "symmetry": "Ag", "kinetic_energy_and_motion": "O 97%; turns MoO₆ groups"}, {"frequency_cm-1": 306, "symmetry": "Ag", "kinetic_energy_and_motion": "O 99%; bends MoO₆ groups"}, {"frequency_cm-1": 331, "symmetry": "Bg", "kinetic_energy_and_motion": "O 98%; bends MoO₆ groups"}, {"frequency_cm-1": 364, "symmetry": "Bg", "kinetic_energy_and_motion": "O 99%; bends MoO₆ groups"}, {"frequency_cm-1": 368, "symmetry": "Ag", "kinetic_energy_and_motion": "O 100%; bends MoO₆ groups"}, {"frequency_cm-1": 389, "symmetry": "Ag", "kinetic_energy_and_motion": "O 100%; bends MoO₆ groups"}, {"frequency_cm-1": 420, "symmetry": "Bg", "kinetic_energy_and_motion": "O 100%; bends MoO₆ groups"}, {"frequency_cm-1": 526, "symmetry": "Ag", "kinetic_energy_and_motion": "O 100%; stretches Mo–O antisymmetrically"}, {"frequency_cm-1": 549, "symmetry": "Bg", "kinetic_energy_and_motion": "O 100%; stretches Mo–O antisymmetrically"}, {"frequency_cm-1": 554, "symmetry": "Ag", "kinetic_energy_and_motion": "O 100%; stretches Mo–O antisymmetrically"}, {"frequency_cm-1": 682, "symmetry": "Bg", "kinetic_energy_and_motion": "O 99%; stretches Mo–O antisymmetrically"}, {"frequency_cm-1": 756, "symmetry": "Bg", "kinetic_energy_and_motion": "O 100%; stretches Mo–O symmetrically"}, {"frequency_cm-1": 769, "symmetry": "Ag", "kinetic_energy_and_motion": "O 100%; stretches Mo–O symmetrically"}], "optical_modes_by_where_symmetry_allows_them": {"Raman": "12Ag + 12Bg", "infrared": "17Au + 16Bu"}}, "structure": {"cell": {"a": 5.849, "b": 5.948, "c": 10.002, "beta": 125.39}, "sites": [["Sr", "4e", 0.2657, 0.0386, 0.7504], ["Gd", "2a", 0, 0, 0], ["Mo", "2d", 0.5, 0, 0.5], ["O", "4e", 0.1866, 0.023, 0.2744], ["O", "4e", 0.2761, 0.7022, 0.0453], ["O", "4e", 0.3518, 0.2299, 0.0508]], "relaxed_in": "r²SCAN+U (U = 2.7 eV on Mo)", "starting_structure": "a calculated one from the Materials Project"}, "ground_state": {"method": "r²SCAN+U", "program": "dft", "energy_above_hull_meV_per_atom": 10, "magnetic_order": "antiferromagnetic"}, "notes_on_the_results": {"notes": ["The lines' areas aren't calculated. The DFT code gives a magnet's only in a GGA, and in PBEsol without a U this one has no gap, or almost none.", "A separate calculation of its harmonic spectrum, by frozen waves, found no imaginary mode at its own wavevectors."]}, "run_times": {"this_property": ["r²SCAN+U finite-difference Γ-point phonons with their ground state (40 atoms, 45 k-points, spin-polarised): 84 min on 16 vCPUs (Intel Xeon).", "PBEsol single point (40 atoms, 16 k-points, spin-polarised): 49 s on 4 vCPUs (Intel Xeon).", "Together these used 22 vCPU-hours."]}}